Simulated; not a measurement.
{"formula": "CdPaBr6", "space_group": "C2/m", "property": "band gap", "method": {"name": "HSE06, without phonons or spin–orbit coupling", "program": "dft", "known_error": "We have no test on such magnets, and in our tests on four magnetic dioxides of actinides HSE06 missed the measured gap by 0.3 eV on average."}, "notes": ["Spin–orbit coupling, which is left out, splits a partly filled f shell, and may change this gap markedly.", "The remaining notes are on the crystal's structure and ground state.", "Few compounds of Pa have been made, so a missing competing phase is likelier than usual.", "A partly filled 5f shell has several states in r²SCAN, and a calculation can end in one that is up to 0.1 eV per atom above the lowest, with another gap and another ranking of the magnetic orders.", "r²SCAN puts the filled 5f levels of protactinium too high and the empty ones too low, so the real gap may be much wider than r²SCAN's, as it was by 1.5 to 2 eV in our tests of three dioxides.", "r²SCAN+rVV10 can choose the wrong magnetic order, or give one to a crystal that really has none."], "caution": "The crystal's structure or ground state is in some doubt; see the notes after the results.", "values": {"band_gap_eV": 2.79, "gap_type": "direct", "valence_top_at": "Γ", "conduction_bottom_at": "Γ", "least_direct_gap_eV": 2.79, "band_gap_with_spin_orbit_eV": null}, "structure": {"cell": {"a": 6.867, "b": 11.775, "c": 6.87, "beta": 109.32}, "sites": [["Cd", "2a", 0, 0, 0], ["Pa", "2d", 0, 0.5, 0.5], ["Br", "4i", 0.2532, 0, 0.7474], ["Br", "8j", 0.2435, 0.1662, 0.2442]], "relaxed_in": "r²SCAN+rVV10", "starting_structure": "a calculated one from the Alexandria database"}, "ground_state": {"method": "r²SCAN+rVV10", "program": "dft", "energy_above_hull_meV_per_atom": 42, "band_gap_eV": 1.01, "band_gap_with_spin_orbit_eV": 0.86, "magnetic_order": "ferromagnetic", "kind_of_order_is_decided_in_this_method": false}, "notes_on_the_results": {"notes": ["Both edges belong to the majority spin.", "HSE06 with spin–orbit coupling isn't set up here for magnets. The change that the coupling makes in r²SCAN+rVV10 would leave a gap of 2.64 eV, but what it does to this partly filled shell there needn't hold in HSE06.", "The remaining notes are on the crystal's structure and ground state.", "The ground state's moments on protactinium are the spins alone, without the orbital moments that spin–orbit coupling brings. The real moments on protactinium, and their order, may be quite different, or they may vanish.", "The magnetic order is undecided, since the lowest states are too close to rank with confidence.", "The gap depends on the order: in r²SCAN+rVV10 and on the same k-points, another state, with opposed spins and no net moment, has a gap that is 0.09 eV wider."]}, "run_times": {"this_property": ["HSE06 single point with band energies, 2 runs (8 atoms, 3×3×3 k-mesh, bands at 7 k-points, spin-polarised): 68 to 72 s each on 16 vCPUs (AMD EPYC).", "PBEsol+U single point, 2 runs (8 atoms, 12 k-points, spin-polarised): 5 to 7 s each on 4 vCPUs.", "PBEsol+U search for the lowest filling of the orbitals (8 atoms, 12 k-points, spin-polarised, light settings): 28 s on 4 vCPUs (Intel Xeon).", "Together these used 40 vCPU-minutes."]}}